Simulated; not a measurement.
{"formula": "ZrAs2", "space_group": "P4/nmm", "property": "orbital make-up of the electronic states", "method": {"name": "r²SCAN, with Löwdin's projections of the states", "program": "our DFT code", "known_error": "In our tests on 61 crystals, our DFT code and VASP agreed within 0.05 eV on a centre and 1 point on a share nine times in ten, but another choice of orbitals often changes a share by 10 to 60% of itself, and typically moves a centre by 0.1 eV, or by 0.3 for an early metal's d and 0.7 for a metal's p."}, "notes": ["Our DFT code projects the states on free atoms' orbitals, made orthogonal by Löwdin's method, and our own script averages over energy, so counts and shares are approximate.", "A shell's centre is the mean energy of the middle 80% of its filled states, over all its element's atoms, and its marks are the means around their 10% and 90% points. Its count includes its share of the bonds, so a formally empty shell has one too.", "Energies are from the Fermi level, and states are counted down to −17 eV. A shell may have gaps between its marks, so its centre is a mean and needn't be a level. Weight in a distant band can pull a mark far out, and the centre too.", "Densities of states are of both spins, and are converged to about 5%, except beside narrow peaks and in dips. Those at the Fermi level are averaged over about 0.1 eV, so beside a steep edge they take in its tail.", "The rest of the states lies in shells that aren't named, such as most elements' outer s, or in no orbital, as between the atoms. Most metals' empty p shells aren't projected on, so their neighbours' counts and shares take in part of that weight."], "structure": {"origin_choice": 2, "cell": {"a": 3.762, "c": 8.171}, "sites": [["Zr", "2c", 0.25, 0.25, 0.2688], ["As", "2a", 0.75, 0.25, 0], ["As", "2c", 0.25, 0.25, 0.619]], "relaxed_in": "r²SCAN", "starting_structure": "a calculated one from the Alexandria database"}, "values": {"filled_shells": {"Zr 4d": {"electrons_per_atom": 3.0, "centre_eV": -2.88, "lower_mark_eV": -8.5, "upper_mark_eV": -0.9}, "As 4s": {"electrons_per_atom": 1.6, "centre_eV": -11.0, "lower_mark_eV": -13.6, "upper_mark_eV": -6.4}, "As 4p": {"electrons_per_atom": 3.5, "centre_eV": -3.31, "lower_mark_eV": -7.2, "upper_mark_eV": -1.1}}, "states_at_the_fermi_level_per_eV_per_atom": 0.34, "mean_states_per_eV_per_atom_in_ranges_from_the_fermi_level": {"−1.5 to 0 eV": 0.42, "−0.3 to 0 eV": 0.32, "0 to 0.3 eV": 0.29, "0 to 1.5 eV": 0.25}, "shares_at_the_fermi_level_percent": {"As 4p": 58, "Zr 4d": 31, "As 4s": 7, "the rest": 4}, "states_at_the_fermi_level_per_eV_per_atom_of_its_element": {"Zr 4d": 0.31, "As 4s": 0.035, "As 4p": 0.29}}, "ground_state": {"method": "r²SCAN", "program": "our DFT code", "energy_above_hull_meV_per_atom": 25, "magnetic_order": "none"}, "notes_on_the_results": {"notes": ["Within 1.5 eV of the Fermi level the density of states, per eV and atom and averaged over about 0.1 eV, is highest (0.86) at −1.45 eV. Within 1.5 eV of the Fermi level it is lowest (0.18) at +0.50 eV.", "The remaining notes are on the crystal's structure and ground state.", "The crystal lies 25 meV per atom above another structure of this formula, a measured one (COD 1530914) in space group Pnma."]}, "run_times": {"this_property": ["Our DFT code, r²SCAN single point with density of states (6 atoms, 500 k-points, 2,592-point k-mesh for the density of states): 29 s on 4 vCPUs (AMD EPYC)."]}}